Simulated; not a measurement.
{"material": "amorphous Al₂Ti₂O₇ on SiGe", "family": "amorphous insulators on silicon, germanium and other cubic channels", "design": {"channel": "SiGe", "host": "Al", "guest": "Ti", "share": 0.5, "nitrogen": 0}, "what": "one cell of amorphous Al₂Ti₂O₇", "formula": "Al20Ti20O70", "method": "Quenched from the melt with the learned potential PET-MAD, which also gave the vibrations, and relaxed with its cell in r²SCAN (our DFT code). The gap with vibrations is from one snapshot, so its difference from the gap at rest is noisy. A gap is at Γ. It passes over one filled level for every 20 anions, and up to as many empty ones that are spread over fewer than ten atoms. The optical permittivity is from r²SCAN in VASP.", "check_against_measurements": {"summary": "This method failed its check, against internal photoemission from one group on 12 channels and photoemission from seven groups on silicon. Between channels, a change in the insulator's conduction edge over the channel's valence edge was 0.68 eV off (root mean square), where 0.5 was allowed and predicting no change gives 0.70. A change of insulator was 0.69 eV off for electrons, against 0.64, and 0.87 for holes, against 0.92. Without silica, both were about twice as far off as predicting no change. Against internal photoemission, the conduction edges of insulators other than silica lay 0.5 eV too low on silicon, on average, and 0.5 eV too high on germanium. Barriers for holes were 0.7 eV too high on average, and Al₂O₃'s and HfO₂'s on silicon 0.9 to 2.3 eV too high. Nine of the alloy channels weren't compared, SiGe among them. The channel's gap, which the barrier for electrons subtracts, is unchecked, as are the density, the permittivity and the bonds.", "properties": {}}, "caveats": ["By our own rule, a cell is partly crystallised if its cations' strongest Bragg peak is over half a perfect crystal's. Glassy ones have 0.15 to 0.4 of it, and some lie between.", "The hybrid's gaps of these glasses can miss those of real films by about 2 eV either way. Silica's is 9.9 eV against a measured 8.9 (Afanas'ev and Stesmans, 2000)."], "quench_ps": 13.8, "partly_crystallised": false, "density_g_cm3": 3.273, "optical_permittivity_zz": 3.772, "gap_ev": {"r2scan": 3.298, "hse06": 4.547, "dielectric_dependent_pbe0": 5.469, "dielectric_dependent_pbe0_with_vibrations": 5.379}, "cations": {"Al": {"anions_around": 4.6, "median_bond_angstrom": 1.811}, "Ti": {"anions_around": 5.45, "median_bond_angstrom": 1.952}}, "largest_force_left_ev_angstrom": 0.03, "structure_from_learned_potential": {"lattice_angstrom": [[11.04, 0.0, 0.0], [0.0, 11.04, 0.0], [0.0, 0.0, 11.04]], "sites_fractional": [["Al", 0.8919, 0.4502, 0.7667], ["O", 0.6565, 0.6707, 0.7945], ["O", 0.4826, 0.9947, 0.0103], ["Al", 0.4694, 0.3973, 0.1152], ["O", 0.5487, 0.2087, 0.143], ["O", 0.3114, 0.1913, 0.4124], ["O", 0.4389, 0.7282, 0.9109], ["Ti", 0.1983, 0.8097, 0.4109], ["O", 0.8487, 0.9902, 0.4108], ["O", 0.2486, 0.5954, 0.2345], ["O", 0.7533, 0.0633, 0.7526], ["O", 0.7305, 0.8901, 0.1906], ["O", 0.1327, 0.8684, 0.8134], ["O", 0.9109, 0.0591, 0.1734], ["Ti", 0.9492, 0.2317, 0.6345], ["Al", 0.5763, 0.5021, 0.384], ["Ti", 0.585, 0.0722, 0.7009], ["O", 0.8493, 0.2884, 0.7619], ["Al", 0.9076, 0.5394, 0.2689], ["Ti", 0.0308, 0.729, 0.7809], ["O", 0.9362, 0.0236, 0.9098], ["Al", 0.1736, 0.4895, 0.8855], ["Al", 0.8339, 0.4288, 0.5194], ["O", 0.6128, 0.8921, 0.7251], ["Ti", 0.3935, 0.6652, 0.2766], ["O", 0.5614, 0.4057, 0.2569], ["O", 0.6094, 0.1927, 0.5933], ["O", 0.3427, 0.3309, 0.2027], ["O", 0.5883, 0.6519, 0.3152], ["Ti", 0.7613, 0.6644, 0.9203], ["Ti", 0.5717, 0.1337, 0.9982], ["O", 0.205, 0.9113, 0.5381], ["O", 0.2699, 0.8254, 0.2533], ["O", 0.7337, 0.189, 0.2994], ["Al", 0.7702, 0.9058, 0.7722], ["Al", 0.2778, 0.7871, 0.8797], ["O", 0.2218, 0.0641, 0.7279], ["Ti", 0.2018, 0.4432, 0.2115], ["O", 0.2546, 0.8555, 0.0286], ["O", 0.5415, 0.4921, 0.5433], ["O", 0.4353, 0.5557, 0.1117], ["Ti", 0.0429, 0.003, 0.7615], ["Al", 0.3121, 0.9574, 0.6467], ["O", 0.3609, 0.8508, 0.751], ["O", 0.935, 0.5067, 0.4234], ["Al", 0.0056, 0.0097, 0.4408], ["Al", 0.6795, 0.2435, 0.4494], ["Ti", 0.7833, 0.0284, 0.273], ["Ti", 0.4317, 0.3157, 0.81], ["O", 0.6643, 0.6735, 0.0589], ["Al", 0.1677, 0.2524, 0.4204], ["O", 0.4931, 0.1447, 0.8193], ["O", 0.0707, 0.9005, 0.3356], ["Ti", 0.0844, 0.5387, 0.5208], ["Ti", 0.8317, 0.1733, 0.8941], ["Al", 0.0476, 0.1392, 0.2022], ["O", 0.4784, 0.7849, 0.1629], ["Ti", 0.8553, 0.9375, 0.0372], ["O", 0.8326, 0.6703, 0.2509], ["O", 0.0251, 0.6285, 0.6559], ["O", 0.1511, 0.0375, 0.1391], ["O", 0.9836, 0.8448, 0.0814], ["O", 0.1809, 0.4396, 0.0349], ["O", 0.5266, 0.2138, 0.3958], ["O", 0.4104, 0.5255, 0.3761], ["O", 0.3965, 0.0454, 0.2324], ["O", 0.0185, 0.4466, 0.8752], ["O", 0.5543, 0.4339, 0.7909], ["O", 0.7688, 0.8454, 0.923], ["O", 0.7672, 0.4999, 0.6507], ["O", 0.4791, 0.6545, 0.6647], ["O", 0.0611, 0.1439, 0.3637], ["Ti", 0.3874, 0.5866, 0.5343], ["O", 0.4356, 0.3176, 0.9683], ["O", 0.8968, 0.2698, 0.0022], ["Ti", 0.1287, 0.8823, 0.1562], ["Ti", 0.0029, 0.3963, 0.0573], ["O", 0.974, 0.4096, 0.6242], ["O", 0.7104, 0.4055, 0.4125], ["O", 0.7297, 0.0707, 0.0161], ["O", 0.1236, 0.2549, 0.5749], ["O", 0.925, 0.675, 0.8883], ["O", 0.0466, 0.1809, 0.7837], ["O", 0.7863, 0.494, 0.8891], ["O", 0.8393, 0.4137, 0.1864], ["O", 0.6737, 0.243, 0.8988], ["O", 0.2441, 0.5224, 0.5802], ["O", 0.3637, 0.2541, 0.6511], ["Al", 0.6631, 0.3982, 0.9077], ["Al", 0.6948, 0.7279, 0.2174], ["O", 0.0762, 0.2853, 0.1573], ["O", 0.8336, 0.2553, 0.518], ["O", 0.3567, 0.7298, 0.4424], ["O", 0.0341, 0.5177, 0.175], ["Al", 0.5031, 0.6774, 0.0436], ["O", 0.6284, 0.4132, 0.0576], ["Al", 0.4168, 0.2, 0.2755], ["Al", 0.4337, 0.1793, 0.5227], ["Ti", 0.6966, 0.3346, 0.1997], ["Al", 0.6108, 0.5469, 0.6799], ["O", 0.1886, 0.6486, 0.8542], ["O", 0.1526, 0.4024, 0.3719], ["O", 0.4432, 0.031, 0.5917], ["O", 0.1093, 0.674, 0.4371], ["Al", 0.507, 0.7732, 0.7679], ["O", 0.9224, 0.8659, 0.7273], ["O", 0.2589, 0.368, 0.8111], ["Ti", 0.203, 0.2308, 0.7148], ["Ti", 0.3884, 0.9265, 0.1282], ["O", 0.9937, 0.0566, 0.5984]]}, "structure_after_r2scan": {"lattice_angstrom": [[10.852, -0.17, 0.122], [-0.17, 10.992, 0.103], [0.122, 0.103, 11.136]], "sites_fractional": [["Al", 0.907, 0.4746, 0.7528], ["O", 0.6573, 0.6731, 0.7964], ["O", 0.4837, 0.9968, 0.0119], ["Al", 0.4729, 0.3787, 0.0985], ["O", 0.5478, 0.211, 0.149], ["O", 0.3089, 0.18, 0.4119], ["O", 0.4388, 0.7438, 0.9204], ["Ti", 0.1855, 0.8099, 0.4274], ["O", 0.8308, 0.9945, 0.4101], ["O", 0.282, 0.5926, 0.2157], ["O", 0.7627, 0.064, 0.7469], ["O", 0.7218, 0.8906, 0.1892], ["O", 0.1343, 0.8746, 0.8267], ["O", 0.9047, 0.066, 0.1742], ["Ti", 0.946, 0.236, 0.631], ["Al", 0.5677, 0.5022, 0.3836], ["Ti", 0.5906, 0.0676, 0.6928], ["O", 0.8558, 0.3036, 0.7566], ["Al", 0.9126, 0.5425, 0.2578], ["Ti", 0.0281, 0.7254, 0.8108], ["O", 0.9389, 0.0236, 0.9109], ["Al", 0.1868, 0.4912, 0.8799], ["Al", 0.8298, 0.4349, 0.5121], ["O", 0.6158, 0.8908, 0.7192], ["Ti", 0.3932, 0.6806, 0.3033], ["O", 0.5607, 0.4285, 0.24], ["O", 0.6116, 0.1916, 0.5847], ["O", 0.3427, 0.3217, 0.1995], ["O", 0.5799, 0.6596, 0.3217], ["Ti", 0.7592, 0.6659, 0.928], ["Ti", 0.57, 0.1402, 0.9975], ["O", 0.1962, 0.9013, 0.5584], ["O", 0.2639, 0.8216, 0.2717], ["O", 0.7345, 0.1963, 0.2954], ["Al", 0.7703, 0.9049, 0.7731], ["Al", 0.2787, 0.7967, 0.8887], ["O", 0.2214, 0.0694, 0.7261], ["Ti", 0.2136, 0.4456, 0.1923], ["O", 0.2513, 0.8573, 0.0412], ["O", 0.5418, 0.5018, 0.545], ["O", 0.4307, 0.5175, 0.0397], ["Ti", 0.0413, 0.9987, 0.7616], ["Al", 0.3109, 0.9572, 0.6521], ["O", 0.3637, 0.8551, 0.7561], ["O", 0.9365, 0.5007, 0.4081], ["Al", 0.9891, 0.0146, 0.4433], ["Al", 0.6809, 0.2469, 0.4427], ["Ti", 0.7721, 0.0326, 0.2704], ["Ti", 0.4395, 0.3033, 0.8045], ["O", 0.6561, 0.6656, 0.0638], ["Al", 0.169, 0.2479, 0.4187], ["O", 0.4947, 0.1331, 0.8067], ["O", 0.0613, 0.9013, 0.353], ["Ti", 0.0966, 0.5044, 0.4935], ["Ti", 0.8417, 0.1756, 0.8851], ["Al", 0.0446, 0.1442, 0.2036], ["O", 0.4682, 0.7691, 0.1614], ["Ti", 0.8481, 0.9424, 0.0376], ["O", 0.8288, 0.6679, 0.2468], ["O", 0.9839, 0.6203, 0.7048], ["O", 0.1536, 0.0421, 0.1547], ["O", 0.9788, 0.8579, 0.0985], ["O", 0.188, 0.4376, 0.0282], ["O", 0.5243, 0.2259, 0.392], ["O", 0.4009, 0.5285, 0.39], ["O", 0.4053, 0.0333, 0.2393], ["O", 0.0282, 0.449, 0.8733], ["O", 0.5609, 0.4268, 0.789], ["O", 0.7597, 0.8491, 0.9252], ["O", 0.767, 0.5044, 0.6414], ["O", 0.4718, 0.6485, 0.6803], ["O", 0.0525, 0.1486, 0.3636], ["Ti", 0.3834, 0.5865, 0.5492], ["O", 0.4438, 0.2781, 0.9644], ["O", 0.9008, 0.2726, 0.9956], ["Ti", 0.1248, 0.8856, 0.1696], ["Ti", 0.0037, 0.4002, 0.0522], ["O", 0.9804, 0.4167, 0.6084], ["O", 0.7044, 0.4101, 0.4056], ["O", 0.7315, 0.0749, 0.0169], ["O", 0.1262, 0.2585, 0.5723], ["O", 0.9272, 0.6891, 0.9357], ["O", 0.0384, 0.1816, 0.7797], ["O", 0.7952, 0.5038, 0.8784], ["O", 0.8459, 0.4196, 0.1715], ["O", 0.6789, 0.2361, 0.8835], ["O", 0.2366, 0.5135, 0.5923], ["O", 0.3679, 0.2565, 0.6467], ["Al", 0.6798, 0.3925, 0.8943], ["Al", 0.6912, 0.7271, 0.2154], ["O", 0.0755, 0.2913, 0.1573], ["O", 0.8334, 0.2627, 0.5129], ["O", 0.354, 0.7339, 0.4618], ["O", 0.0482, 0.5248, 0.1715], ["Al", 0.4906, 0.661, 0.0412], ["O", 0.6415, 0.3938, 0.045], ["Al", 0.4172, 0.192, 0.2743], ["Al", 0.4344, 0.1782, 0.5205], ["Ti", 0.6948, 0.3431, 0.196], ["Al", 0.6132, 0.5508, 0.6816], ["O", 0.1931, 0.6536, 0.8605], ["O", 0.1606, 0.4023, 0.3714], ["O", 0.4429, 0.0285, 0.5853], ["O", 0.1093, 0.6623, 0.4471], ["Al", 0.5074, 0.7727, 0.7739], ["O", 0.9245, 0.8635, 0.7363], ["O", 0.2703, 0.3643, 0.8129], ["Ti", 0.2017, 0.2342, 0.7144], ["Ti", 0.3922, 0.9199, 0.1306], ["O", 0.987, 0.0595, 0.5968]]}, "run_times": ["r²SCAN and HSE06 on the channel's crystal in our DFT code (8 atoms): 40 s on 16 vCPUs (AMD EPYC).", "melt, quench and vibrations of the glass with PET-MAD, 6 runs (110 atoms): 818 to 1,363 s each on 4 vCPUs (Intel Xeon).", "r²SCAN relaxation of the glass in our DFT code, 6 runs (110 atoms): 114 to 442 s each on 16 vCPUs (AMD EPYC, Intel Xeon).", "levels of the glass in our DFT code, once with HSE06 and twice with dielectric-dependent PBE0, 6 runs (110 atoms): 258 to 387 s each on 16 vCPUs (AMD EPYC, Intel Xeon).", "melt and quench of the insulator on the channel with PET-MAD, 10 runs (236 atoms): 1,101 to 1,605 s each on 16 vCPUs (AMD EPYC).", "r²SCAN relaxation of the stack in our DFT code, 10 runs (236 atoms): 175 to 924 s each on 16 vCPUs (AMD EPYC, Intel Xeon)."]}